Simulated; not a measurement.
{"title": "F• breaking the Si–Ge back bond of (*Ge)(*Si)SiF₂, from the Si side, on Si₀.₅Ge₀.₅(100)-(2×1), with one F on each dimer atom (after 1 F₂), at site 2", "sort": "a radical's attack on a back bond", "process": "chemical etching, by neutral molecules or atoms in a vacuum, with no ions, light or solvent", "equation": "(*Ge)(*Si)SiF₂ + F(g) → (*Si)SiF₃ + *Ge•", "notation": "A star marks an atom that is bound to the rest of the solid, a dot a dangling bond, and (g) one molecule or atom in the gas.", "surface": "Si₀.₅Ge₀.₅(100)-(2×1), with one F on each dimer atom. It was made from the H-ended face, with F in place of each H. The surface had already been through (*Ge)(*GeF)(*Si)SiF + F₂(g) → (*Ge)(*Si)SiF₂ + *GeF₂. Each earlier step gave the lowest such product that a search found, whatever its barrier.", "molecules": ["F, fluorine atom"], "series": [{"series": "A radical breaks one of a surface atom's bonds (the surface: Si₀.₅Ge₀.₅(100)-(2×1), with one F on each dimer atom; the site: 2; the bond: to *Ge (a back bond); the atom's end groups: F₂; the atom's bonds to the solid: 2; the atom that the radical attacks: the reacting one; the earlier steps: 1 × F₂)", "what_changes": "the etchant", "here": "F"}, {"series": "A radical breaks one of a surface atom's bonds (the etchant: F; the surface: Si₀.₅Ge₀.₅(100)-(2×1), with one F on each dimer atom; the site: 2; the atom's end groups: F₂; the atom's bonds to the solid: 2; the atom that the radical attacks: the reacting one; the earlier steps: 1 × F₂; the kind of bond: one to the solid)", "what_changes": "the bond", "here": "to *Ge (a back bond)"}, {"series": "A radical breaks one of a surface atom's bonds (the etchant: F; the atom's end groups: F₂; the atom's bonds to the solid: 2; the atom that the radical attacks: the reacting one; the earlier steps: 1 × F₂; the kind of bond: one to the solid)", "what_changes": "the surface and its site, and where an atom has unlike bonds the one that breaks", "here": "Si₀.₅Ge₀.₅(100)-(2×1), with one F on each dimer atom; site 2; (*Ge)(*Si)SiF₂; bond to *Ge (a back bond)"}, {"series": "A radical breaks one of a surface atom's bonds (the etchant: F; the surface: Si₀.₅Ge₀.₅(100)-(2×1), with one F on each dimer atom; the site: 2; the atom's end groups at first: F; the atom that the radical attacks: the reacting one; the kind of bond: one to the solid; the earlier steps' gas: F₂)", "what_changes": "the number of earlier steps on that atom, and where an atom has unlike bonds the one that breaks", "here": "1, (*Ge)(*Si)SiF₂, bond to *Ge (a back bond)"}, {"series": "A radical breaks one of a surface atom's bonds (the etchant: X; the surface: Si₀.₅Ge₀.₅(100)-(2×1), with one X on each dimer atom; the site: atom 49, (*Ge)(*Si)SiX₂; the bond: to *Ge (a back bond); the atom's end groups: X₂; the atom's bonds to the solid: 2; the atom that the radical attacks: the reacting one; the earlier steps: 1 × X₂)", "what_changes": "the halogen X", "here": "F"}], "method": {"slab": "The slab was cut from the bulk crystal, with 7 atomic layers and an H-capped back. The lowest 2 layers and their H are held. For this record DFT relaxed all but the 32 held atoms of the slab's 82 (Ge₂₈Si₂₈H₁₆F₁₀), in a periodic cell of 11.07 by 11.07 Å at 90° (1.22 nm²) that is 25 Å high.", "dft": "Plane-wave PAW DFT, with a cutoff of 570 eV (around which the plane waves fade out), a 2×2 mesh of k-points shifted from Γ by 0.5 and 0.5 of a step, Gaussian smearing of 0.01 eV and a dipole correction. Each gas is one molecule in a box, at the same cutoff. Structures were converged on r²SCAN+rVV10's own forces, to 0.03 eV/Å unless a doubt says otherwise, by our optimiser, in which a learned potential only chooses the next point. Each energy is then a single point with a search for lower electronic states, magnetic ones included. The values in HSE06-D3(BJ), rev-vdW-DF2 and RPBE are such single points on r²SCAN+rVV10's structures, and not those methods' own minima or saddles. RPBE has no dispersion term, so can put a state that dispersion binds, as it does a large adsorbed molecule, far too high.", "search": "Paths were searched with the potential PET-MAD (PET-MAD-S 1.6, learned from r²SCAN without spin), with D3(BJ) added. From 1 choice of reacting atoms it relaxed 107 poses with the bonds half made, tried to climb from 14 of them to saddles, and drove the bonds from 10 other starts, and found 8 paths, repeats included. The lowest paths, if any, were then tried in DFT. A lower path, or another reaction altogether, may exist. Any barrier between the gas and the path's start wasn't searched for in DFT. Beside those counts, a second search from 30 new starts, with another learned potential, offered DFT one further path. Paths that begin after some other reaction were refused. That was so for 7 of the first search's tries, so another reaction may come first. The lowest product was also sought by a second search, from new starts. Products with no other broken bond were also sought from every side of the bond. The searches for paths gave DFT none of this step. In a further try DFT led the etchant to the bond along 5 open lines, which PET-MAD had helped to choose. On a line, one of the etchant's atoms was held near points 0.2 Å apart while the rest relaxed roughly, and was then let go. Saddles were sought freely from the humps of any line that ended as asked. Of 5 starts, 5 gave the step's new bonds with no other change, and none took the etchant to another atom or bond. The path that is given came from that try.", "clusters": "A value “on a cluster” is the slab's in HSE06-D3(BJ), plus the named method's less HSE06-D3(BJ)'s on H12F3Ge4Si2, which is cut from each structure around the reacting atoms, with H on its 12 cut bonds. A gas is its own cluster. Those runs are the DFT code's, all-electron and scalar-relativistic, with the functionals in x2c-TZVPPall with added diffuse functions, and with no counterpoise correction. CCSD(T) is on restricted Hartree–Fock orbitals, with a frozen core and frozen natural orbitals, in x2c-TZVPPall, and MP2 adds the step to x2c-QZVPPall with diffuse functions, without extrapolating. Whatever the cluster leaves out, such as most of a molecule's binding by dispersion, stays the hybrid's. As a test of the cut, the change from r²SCAN+rVV10 to HSE06-D3(BJ) in the reaction energy differs by 0.06 eV between cluster and slab, or 1% of that value.", "zero_point_terms": "They are harmonic, from the vibrations of 9 atoms at and around the reacting bonds, with all the others held.", "warnings": "The optimiser's points go through the program's interface for dynamics, which can warn of a trajectory's energy whenever the search jumps to an unrelated structure. A real change of electronic state at a given structure shows against its single point, and is then listed as a doubt."}, "known_errors": ["For five abstractions of H from silanes and germane by H or Br atoms in the gas, whose measured activation energies are 0.03 to 0.22 eV, r²SCAN+rVV10 and HSE06-D3(BJ) gave no barrier, and CCSD(T) on r²SCAN+rVV10's paths was 67% too low, so all missed our mark. The highest step of one atom's removal didn't predict the measured activation energies of eight whole etches of Si and SiO₂, and missed our mark. Three of those, all by halogens or their atoms, had a stage for which no path to a stable product was found, and the other five were off by 0.8 eV on average (about 80%).", "In a random 44 steps with a whole barrier, a harder search from another seed moved that by a mean 0.04 eV (3%), and lowered no highest saddle by over 0.05 eV, but in two it found only a barrier 0.3 or 0.5 eV (5 or 48%) higher. Of eight with a partial or stray path, it lowered one by 1.05 eV (75% of those barriers' mean). Of 11 with no barrier, it gave a saddle in one. ", "Energies are electronic ones, extrapolated to no smearing, with no zero-point, thermal or entropy terms and no spin–orbit coupling. They hold for this slab and coverage, and the slab's size wasn't varied for this case.", "A surface that earlier steps prepared may not be in its lowest form. "], "doubts": ["Semilocal DFT spreads an unpaired electron too widely, which usually lowers a radical's barriers, and can remove them.", "The alloy is one random arrangement, with each layer half Ge and every dimer Si–Ge, whereas Ge gathers at a real face.", "Some of these results are doubtful; see the notes after them."], "reacting_bonds": {"mechanism_searched": "The radical binds to the reacting Si atom, and the bond parts. An attack on the bond's other atom is another step.", "site_and_mechanism": "directly", "bonds_to_form": ["Si49–F83"], "bonds_to_break": ["Si49–Ge41"]}, "outcome": "No barrier was found along this path. DFT followed it to the reacted state. It starts 0.23 eV below the reactants apart, with the gas's nearest atom 3.0 Å from one of the surface's. The etchant was led in along one line, and was let go 1.9 Å from the atom at which it was aimed. From any point to a later one the energy rose by no more than 0.01 eV. On that line the radical first bound to the bond's other atom, and was led on from there. Along another line, on which it was led straight to its own atom, the bond also parted with no barrier. A free etchant may well be drawn to another atom first.", "values": [{"quantity": "barrier from the path's start to its end", "definition": "No saddle was found, in r²SCAN+rVV10. The other methods didn't test that.", "eV": {"r²SCAN+rVV10": 0.0}}, {"quantity": "reaction energy", "definition": "The energy of the path's end less that of the reactants apart. It's negative where the step releases energy. The product is the minimum in which this path ends, and may not be the lowest.", "eV": {"r²SCAN+rVV10": -4.13, "CCSD(T) on a cluster": -3.96, "HSE06-D3(BJ)": -3.84, "rev-vdW-DF2": -4.22, "RPBE": -3.74, "ωB97M-V on a cluster": -4.02}, "agreement": "The slab's 3 methods with dispersion agree on the sign, and span 0.38 eV, or 9% of r²SCAN+rVV10's value. RPBE, without dispersion, has the same sign as r²SCAN+rVV10.", "zero_point_term_to_add_eV": {"r²SCAN+rVV10": 0.07}}], "notes": ["A separate search over sites and conformers found no product of this equation alone that lies more than 0.05 eV below this path's."], "states": {"about": "All of these are r²SCAN+rVV10's, unless a key names another method. An atom's number is its place in the cell, and a bonded neighbour is any atom within about 1.3 times the sum of the covalent radii, which at a saddle can be a mere contact. Energies count from the surface before the step, with any arriving gas far away. Bader's charges are left out where their basins were doubtful, and on a slab with covalent bonds between like atoms, where their signs can mislead. Löwdin's are on another scale, and are too positive by the electrons that their orbitals miss, as their mean shows. Atoms' moments are Hirshfeld's. A slab's gap and edges are those of the whole thin slab at its k-points, surface states and underside included, so they aren't the material's own. Those points omit Γ, so they can overstate even the slab's gap, and serve only to compare states. The dipole is the whole cell's, and is positive where its positive end is on top.", "in_order": [{"state": "the surface before the step", "is": "a minimum", "lengths_Å": {"Si49–Ge41": 2.38}, "bonded_neighbours_Å": {"Ge41": "Si49 2.38, Ge33 2.43, Ge36 2.43, Ge56 2.44", "Si49": "F73 1.59, F81 1.59, Si42 2.34, Ge41 2.38"}, "loewdin_charges_e": {"Ge41": -0.12, "Si49": 1.29, "mean of all atoms": 0.04}, "gap_eV": {"r²SCAN+rVV10": 1.47, "HSE06-D3(BJ)": 1.89}, "band_edges_from_the_vacuum_eV": {"r²SCAN+rVV10": {"highest_filled": -7.02, "lowest_empty": -5.55}, "HSE06-D3(BJ)": {"highest_filled": -7.37, "lowest_empty": -5.48}}, "dipole_e_Å": -1.4}, {"state": "the arriving gas", "is": "an atom of F", "bonded_neighbours_Å": {"F83": "none"}, "loewdin_charges_e": {"F83": 0.0, "mean of all atoms": 0.0}, "moments_muB": {"molecule": 1.0, "F83": 1.0}}, {"state": "the path's start", "is": "no minimum, but the outer end of the line along which the etchant was led", "energy_eV": -0.23, "lengths_Å": {"Si49–F83": 3.81, "Si49–Ge41": 2.37}}, {"state": "the path's end", "is": "a minimum", "energy_eV": -4.13, "lengths_Å": {"Si49–F83": 1.59, "Si49–Ge41": 3.6}, "bonded_neighbours_Å": {"Ge41": "Ge36 2.41, Ge56 2.44, Ge33 2.44", "Si49": "F81 1.56, F73 1.58, F83 1.59, Si42 2.34", "F83": "Si49 1.59"}, "loewdin_charges_e": {"Ge41": 0.01, "Si49": 1.71, "F83": -0.46, "mean of all atoms": 0.04}, "moments_muB": {"cell": 1.0, "Ge41": 0.47}, "gap_eV": {"r²SCAN+rVV10": 0.58, "HSE06-D3(BJ)": 0.94}, "dipole_e_Å": -1.4}]}, "structures": {"about": "Positions in Å of the reacting groups and the atoms that hold them, with the vacuum along +z. The minima and saddles are r²SCAN+rVV10's. The slab is periodic in its plane, so two bonded atoms may be printed a cell apart.", "the path's start": "Ge33 2.69 5.48 12.57; Ge36 5.55 2.81 12.44; Ge41 4.15 4.10 13.95; Si42 6.96 6.91 13.79; Si49 5.53 5.63 15.13; Ge56 3.24 2.17 15.14; F73 4.61 6.67 15.88; F81 6.41 4.81 16.17; F83 3.30 5.31 18.21", "the path's end": "Ge33 2.74 5.48 12.58; Ge36 5.55 2.77 12.40; Ge41 4.23 4.09 13.93; Si42 6.95 6.95 13.89; Si49 5.69 6.75 15.86; Ge56 3.29 2.19 15.12; F73 5.64 8.25 16.33; F81 6.29 5.83 16.97; F83 4.16 6.36 15.67"}, "notes_on_the_results": {"doubts": ["The program warned of the electronic state or energy of the path's end (changed spin)."]}, "run_times": ["r²SCAN+rVV10 relaxation, with the learned potential PET-MAD choosing the steps, 13 runs (80 to 83 atoms): 42 to 2,025 s each on 16 vCPUs (AMD EPYC, Intel Xeon).", "r²SCAN+rVV10 single point, with a search for lower electronic states, 19 runs (80 to 83 atoms): 64 to 1,804 s each on 16 vCPUs (AMD EPYC, Intel Xeon, Intel Xeon 6975P-C, Intel Xeon Platinum 8259CL).", "search for the lowest product with the learned potential PET-MAD and D3(BJ), 2 runs (82 to 83 atoms): 150 to 338 s each on 16 vCPUs (AMD EPYC).", "r²SCAN+rVV10 relaxation of a molecule in the DFT code, with the learned potential PET-MAD choosing the steps, 2 runs (1 to 2 atoms): 16 to 19 s each on 8 vCPUs (AMD EPYC).", "r²SCAN+rVV10 single point of a molecule in the DFT code, with a search for lower electronic states, 2 runs (1 to 2 atoms): 18 to 22 s each on 8 vCPUs (AMD EPYC).", "relaxations with the learned potential PET-MAD and D3(BJ) (82 atoms): 138 s on 8 vCPUs (AMD EPYC).", "search for the step's paths with the learned potential PET-MAD and D3(BJ), 2 runs (83 atoms): 316 to 550 s each on 16 vCPUs (AMD EPYC, Intel Xeon).", "starts for a second search with the learned potential PET-MAD and D3(BJ), 2 runs (83 atoms): 82 to 192 s each on 8 vCPUs (AMD EPYC).", "searches for saddles and their ends with a learned potential, and not DFT, 2 runs (83 atoms): 27 to 183 s each on one shared H100.", "single points on a second search's paths with the learned potential PET-MAD and D3(BJ), 2 runs (83 atoms): 30 to 70 s each on 4 vCPUs (AMD EPYC).", "r²SCAN+rVV10 search for saddles and their ends in the DFT code, with the learned potential PET-MAD choosing the steps, 3 runs (83 atoms): 1,772 to 5,532 s each on 16 vCPUs (AMD EPYC, Intel Xeon 6975P-C).", "rev-vdW-DF2 single point of a molecule in the DFT code, with a search for lower electronic states (1 atoms): 17 s on 8 vCPUs (AMD EPYC).", "RPBE single point of a molecule in the DFT code, with a search for lower electronic states (1 atoms): 8 s on 8 vCPUs (AMD EPYC).", "HSE06-D3(BJ) single point of a molecule in the DFT code, with a search for lower electronic states (1 atoms): 10 s on 8 vCPUs (AMD EPYC).", "rev-vdW-DF2 single point, with a search for lower electronic states, 4 runs (82 to 83 atoms): 74 to 247 s each on 16 vCPUs (AMD EPYC, Intel Xeon).", "RPBE single point, with a search for lower electronic states, 4 runs (82 to 83 atoms): 68 to 128 s each on 16 vCPUs (AMD EPYC, Intel Xeon).", "HSE06-D3(BJ) single point, with a search for lower electronic states (82 atoms): 19 s on one H200.", "HSE06-D3(BJ) single point, with a search for lower electronic states, 2 runs (83 atoms): 1,382 to 1,552 s each on 16 vCPUs (AMD EPYC 9755, Intel Xeon).", "r²SCAN+rVV10 force constants by finite differences in the DFT code, 5 runs (82 to 83 atoms): 654 to 3,188 s each on 16 vCPUs (AMD EPYC, Intel Xeon).", "r²SCAN+rVV10 force constants by finite differences in the DFT code (1 atoms): 24 s on 8 vCPUs (AMD EPYC).", "single points of a molecule or a capped cluster in HSE06-D3(BJ), ωB97M-V, r²SCAN+rVV10, in a triple-zeta basis, in the DFT code, 5 runs (1 to 21 atoms): 3 to 114 s each on 8 vCPUs (AMD EPYC, Intel Xeon).", "CCSD(T) of a molecule or a capped cluster in a triple-zeta basis, with MP2 in a quadruple-zeta one, in the DFT code, 4 runs (20 to 21 atoms): 72 to 677 s each on 32 vCPUs (AMD EPYC, Intel Xeon).", "CCSD(T) of a molecule or a capped cluster in a triple-zeta basis, with MP2 in a quadruple-zeta one, in the DFT code (1 atoms): 5 s on 8 vCPUs (AMD EPYC).", "search for open lines to the bond with the learned potential PET-MAD and D3(BJ) (83 atoms): 421 s on 16 vCPUs (Intel Xeon).", "r²SCAN+rVV10 search for a direct attack in the DFT code, with the learned potential PET-MAD choosing the steps, 5 runs (83 atoms): 2,853 to 15,647 s each on 16 vCPUs (AMD EPYC, Intel Xeon).", "first guesses at the step's saddles with the learned potential PET-MAD and D3(BJ) (83 atoms): 189 s on 16 vCPUs (AMD EPYC).", "relaxations with a learned potential, and not DFT (83 atoms): 59 s on one shared H100.", "checks of the proposed structures with the learned potential PET-MAD and D3(BJ) (83 atoms): 24 s on 8 vCPUs (AMD EPYC).", "search for an intact product with the learned potential PET-MAD and D3(BJ) (83 atoms): 511 s on 16 vCPUs (AMD EPYC).", "HSE06-D3(BJ) single point, with a search for lower electronic states (83 atoms): 26 s on one H100."]}